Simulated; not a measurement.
{"formula": "CeAc3O6", "space_group": "R-3", "property": "effective masses", "method": {"name": "r²SCAN+U without spin–orbit coupling or phonons, as the bare bands' conductivity masses, averaged over each edge's carriers at 300 K", "program": "The DFT code and BoltzTraP2 26.3.1"}, "notes": ["A carrier's mass is the harmonic mean over directions.", "The distance to the next band is the least at one k-point, among the states within 0.1 eV of the edge.", "A density-of-states mass is that of one band with both spins which would hold as many carriers.", "Spin–orbit coupling on its heavy atoms can change the masses markedly.", "The moments are held in their order, which a real crystal may have lost at 300 K. Another order, even of nearly the same energy, can halve or double a heavy mass.", "Values are capped at 50 mₑ. A heavier mass is only rough, and the interpolation's noise can make it far too light.", "These masses can depend strongly on the U, and with the same U two codes differed by a quarter in one of our tests. Real carriers in such a crystal may hop as small polarons, which are left out.", "Coordinates of k are in the reciprocal axes of the conventional cell.", "The remaining notes are on the crystal's structure and ground state.", "In our tests on UO₂, CeO₂ and CeF₃, the gap in r²SCAN+U was about 1 to 3 eV too narrow (against the measured gaps in Chen and Kaltsoyannis, J. Phys. Chem. C 126, 11426, 2022; Lukens et al., Chemical Science, 2023; and Itoh et al., Journal of Luminescence, 2009).", "r²SCAN+U can choose the wrong magnetic order, or give one to a crystal that really has none."], "caution": "Some of these results are doubtful; see the notes after them.", "values": {"electron_mass_mₑ": 0.43, "electron_masses_by_direction_mₑ": {"in the ab plane": 0.44, "along c": 0.41}, "electron_density_of_states_mass_mₑ": 0.33, "effective_density_of_conduction_states_at_300_K_per_cm3": 4.7e+18, "conduction_bottom_at": "Γ", "distance_to_the_next_conduction_band_of_its_spin_eV": 1.13, "distance_to_the_conduction_bottom_of_the_other_spin_eV": 0.03, "hole_mass_mₑ": "over 50", "hole_masses_by_direction_mₑ": {"in the ab plane": "over 50", "along c": "over 50"}, "hole_density_of_states_mass_mₑ": 17, "effective_density_of_valence_states_at_300_K_per_cm3": 1.8e+21, "valence_top_at": "zone-boundary point k = (0, 1, 0.5)", "distance_to_the_next_valence_band_of_its_spin_eV": 0.21, "distance_to_the_valence_top_of_the_other_spin_eV": "over 3"}, "structure": {"cell": {"a": 10.584, "c": 12.31}, "sites": [["Ce", "3a", 0, 0, 0], ["Ce", "3b", 0, 0, 0.5], ["Ac", "18f", 0.0379, 0.2657, 0.2095], ["O", "18f", 0.0271, 0.1843, 0.874], ["O", "18f", 0.0302, 0.2158, 0.4069]], "relaxed_in": "r²SCAN+U (U = 1 eV on Ce)", "starting_structure": "a calculated one from the Alexandria database"}, "ground_state": {"method": "r²SCAN+U", "program": "dft", "energy_above_hull_meV_per_atom": 16, "magnetic_order": "ferromagnetic", "kind_of_order_is_decided_in_this_method": false}, "notes_on_the_results": {"notes": ["Holes, whose edge lies at the zone-boundary point k = (0, 1, 0.5): 620 mₑ in the ab plane and 580 along c, with a harmonic mean of 610. Their density-of-states mass, that of one band with both spins which would hold as many carriers as all their valleys do, is 17.3 mₑ. At the edge's own wavevector, the next band of its spin lies 0.23 eV lower. Among the states within 0.1 eV of the edge, that vertical distance falls to about 0.21 eV. The other spin's edge lies about 3.13 eV lower.", "The gap of these bands, 0.43 eV, is well under HSE06's, 1.86, so their edges may be other states than the real ones, or have other shapes.", "The conduction band may be cerium's 4f, which r²SCAN misplaces.", "The remaining notes are on the crystal's structure and ground state.", "The magnetic order is undecided, since the lowest states are too close to rank with confidence."], "on_the_method": {"known_error": "We have no test on magnets or on bands as narrow as its holes', whose masses depend strongly on the functional and the U, and whose real carriers often hop as small polarons."}}, "run_times": {"this_property": ["r²SCAN+U single point with band energies, 6 runs (20 atoms, 108 k-points, spin-polarised): from 59 s (bands at 28 k-points) to 3.8 min (bands at 320 k-points) on 16 vCPUs (Intel Xeon), summing to 12 min.", "BoltzTraP2, band interpolation and Boltzmann transport (20 atoms, 4 bands, 173 irreducible k-points): 6 s on 4 vCPUs (Intel Xeon).", "Together these used 3.1 vCPU-hours."]}}